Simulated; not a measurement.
{"formula": "C10H8Br4Cu2S8", "space_group": "P2_1/c", "property": "electric field gradients and quadrupole couplings", "method": {"name": "r²SCAN+rVV10", "program": "dft", "known_error": "In our tests on 74 crystals, 83 quadrupole couplings of various elements lay typically 10% from the measured ones, and within 25% four times in five, though small ones can be far off."}, "notes": ["The gradients are for atoms at rest. Vzz is the tensor's principal value of largest size. A coupling is the size of eQVzz/h, for the isotope's tabulated quadrupole moment Q (Stone, IAEA, INDC(NDS)-0833, 2021). A site's number counts its element's sites in the structure's order.", "Our tests had no ²H. Where water or a CH₃, NH₃ or NH₄ group turns, a measured coupling is an average, and can be far smaller.", "The remaining notes are on the crystal's structure and ground state.", "r²SCAN binds monovalent Cu in halides too weakly against divalent Cu and the metal, by 0.3 to 0.5 eV for each Cu atom in our tests against measurement. So it makes the real CuCl, CuBr and CuI unstable, and halides with less Cu too stable."], "caution": "Some of these results are doubtful; see the notes after them.", "values": {"sites": {"Cu": {"Vzz_1e21_V_per_m2": 5.6, "asymmetry": 0.25, "Vzz_axis": "towards a neighbouring S", "isotope": "63Cu", "quadrupole_coupling_size_MHz": 29.8, "highest_NQR_line_MHz": 15.1}, "C1": {"Vzz_1e21_V_per_m2": 1.07, "asymmetry": 0.99}, "C2": {"Vzz_1e21_V_per_m2": 1.27, "asymmetry": 0.09}, "C3": {"Vzz_1e21_V_per_m2": 3.06, "asymmetry": 0.49}, "C4": {"Vzz_1e21_V_per_m2": 3.05, "asymmetry": 0.45}, "C5": {"Vzz_1e21_V_per_m2": 1.49, "asymmetry": 0.27}, "H1": {"Vzz_1e21_V_per_m2": 2.61, "asymmetry": 0.04, "isotope": "2H", "quadrupole_coupling_size_MHz": 0.18, "highest_NQR_line_MHz": 0.137}, "H2": {"Vzz_1e21_V_per_m2": 2.67, "asymmetry": 0.04, "isotope": "2H", "quadrupole_coupling_size_MHz": 0.185, "highest_NQR_line_MHz": 0.14}, "H3": {"Vzz_1e21_V_per_m2": 2.66, "asymmetry": 0.05, "isotope": "2H", "quadrupole_coupling_size_MHz": 0.184, "highest_NQR_line_MHz": 0.14}, "H4": {"Vzz_1e21_V_per_m2": 2.61, "asymmetry": 0.06, "isotope": "2H", "quadrupole_coupling_size_MHz": 0.181, "highest_NQR_line_MHz": 0.138}, "S1": {"Vzz_1e21_V_per_m2": -19.6, "asymmetry": 0.88, "isotope": "33S", "quadrupole_coupling_size_MHz": 32.8, "highest_NQR_line_MHz": 18.4}, "S2": {"Vzz_1e21_V_per_m2": -21.8, "asymmetry": 0.9, "isotope": "33S", "quadrupole_coupling_size_MHz": 36.5, "highest_NQR_line_MHz": 20.6}, "S3": {"Vzz_1e21_V_per_m2": 17.8, "asymmetry": 0.65, "isotope": "33S", "quadrupole_coupling_size_MHz": 29.9, "highest_NQR_line_MHz": 16.0}, "S4": {"Vzz_1e21_V_per_m2": 18.3, "asymmetry": 0.71, "isotope": "33S", "quadrupole_coupling_size_MHz": 30.7, "highest_NQR_line_MHz": 16.6}, "Br1": {"Vzz_1e21_V_per_m2": 19.5, "asymmetry": 0.72, "isotope": "79Br", "quadrupole_coupling_size_MHz": 145, "highest_NQR_line_MHz": 78.7}, "Br2": {"Vzz_1e21_V_per_m2": 18.4, "asymmetry": 0.15, "isotope": "79Br", "quadrupole_coupling_size_MHz": 137, "highest_NQR_line_MHz": 68.9}}}, "structure": {"cell": {"a": 9.364, "b": 10.685, "c": 12.824, "beta": 128.74}, "sites": [["Cu", "4e", 0.1449, 0.0713, 0.041], ["C", "4e", 0.0673, 0.523, 0.854], ["C", "4e", 0.0874, 0.6012, 0.7783], ["C", "4e", 0.267, 0.1742, 0.8564], ["C", "4e", 0.3053, 0.0441, 0.8344], ["C", "4e", 0.4077, 0.5154, 0.9602], ["H", "4e", 0.2398, 0.2405, 0.7811], ["H", "4e", 0.3259, 0.5222, 0.4075], ["H", "4e", 0.3841, 0.2067, 0.9557], ["H", "4e", 0.4261, 0.0447, 0.8392], ["S", "4e", 0.0804, 0.1829, 0.8638], ["S", "4e", 0.129, 0.5192, 0.1694], ["S", "4e", 0.267, 0.0442, 0.4905], ["S", "4e", 0.3047, 0.6139, 0.8253], ["Br", "4e", 0.1185, 0.6493, 0.4764], ["Br", "4e", 0.4364, 0.1573, 0.2125]], "relaxed_in": "r²SCAN+rVV10", "starting_structure": "a measured one from the Crystallography Open Database"}, "ground_state": {"method": "r²SCAN+rVV10", "program": "dft", "energy_above_hull_meV_per_atom": 157, "magnetic_order": "none"}, "notes_on_the_results": {"notes": ["By Löwdin's projections, Cu's d orbitals hold 9.76 electrons, and dxy + dx²−y² − (dxz + dyz)/2 − dz² is +0.08, with z along the axis of Vzz. These counts move charge from anions to cations, so they compare only between sites with like neighbours, and to about 0.03 electron. A positive imbalance makes Vzz more positive, but uneven p orbitals, which aren't counted, often outweigh it.", "At C1, C2, C3, C4, C5, H1, H2, H3, H4, S1, S2, S3, S4, Br1 and Br2, a coarser mesh of k-points may change the gradient by up to a quarter, or by 0.04 × 10²¹ V/m² where it is small.", "Where the asymmetry is near 1, Vzz's sign and axis say little.", "The remaining notes are on the crystal's structure and ground state.", "The ground state's Fermi level lies about 0.5 eV below a gap of about 1.3 eV, with 4 holes between them for every 64 atoms."]}, "run_times": {"this_property": ["r²SCAN+rVV10 single point with electric field gradients, 2 runs (64 atoms): 45 s (60 k-points) and 82 s (108 k-points) on 16 vCPUs (AMD EPYC).", "r²SCAN+rVV10 single point (64 atoms, 90 k-points): 96 s on 16 vCPUs (AMD EPYC).", "Together these used 59 vCPU-minutes."]}}